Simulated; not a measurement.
{"formula": "Ba2Nb3WO12", "space_group": "R-3m", "property": "band gap and magnetic moments under pressure", "method": {"name": "r²SCAN+U (U = 3 eV on W), from cells of slightly less and more volume with the shape and atoms relaxed, at 0 K", "program": "dft", "known_error": "In our tests of r²SCAN on nine mostly stiff crystals without moments, the gap's dE/d ln V was on average 1.0 eV from the measured one and its dE/dP 7 meV per GPa, though a soft crystal's error per GPa can be many times that, and those tests say nothing of a magnet's slopes."}, "notes": ["The slopes leave out spin–orbit coupling, which can change them.", "The remaining notes are on the crystal's structure and ground state.", "The gap in r²SCAN+U may be too narrow, but a U on Mo or W can also open a gap in a crystal that is really a metal.", "The magnetic orders were compared without spin–orbit coupling, which is strong on W, and can change which is lowest.", "r²SCAN+U can choose the wrong magnetic order, or give one to a crystal that really has none.", "A U can give moments to a compound with one d electron that really has none, as it does the metal SrVO₃, and VO₂, whose ions really pair."], "caution": "The crystal's structure or ground state is in some doubt; see the notes after the results.", "values": {"gap_slope_with_pressure_meV_per_GPa": 23.1, "gap_slope_with_log_volume_eV": -2.23, "least_direct_gap_slope_with_log_volume_eV": -2.42, "log_moment_slope_with_log_volume": 0.05, "hydrostatic_bulk_modulus_GPa": 96.6}, "structure": {"cell": {"a": 7.42, "c": 17.767}, "sites": [["Ba", "6c", 0, 0, 0.3267], ["Nb", "9d", 0.5, 0, 0.5], ["W", "3a", 0, 0, 0], ["O", "18h", 0.1225, 0.8775, 0.1931], ["O", "18h", 0.1293, 0.8707, 0.9413]], "relaxed_in": "r²SCAN+U (U = 3 eV on W)", "starting_structure": "a calculated one from the Alexandria database"}, "ground_state": {"method": "r²SCAN+U", "program": "dft", "energy_above_hull_meV_per_atom": 120, "band_gap_eV": 1.34, "band_gap_with_spin_orbit_eV": 1.23, "magnetic_order": "antiferromagnetic"}, "notes_on_the_results": {"notes": ["With 2% less and more volume (steps of 0.02 in ln V), and the shape and atoms relaxed, in the same magnetic order, the pressure changes by +1.96 and −1.91 GPa, which is a bulk modulus of 96.6 GPa. Each 1% of volume changes a by 0.31% and c by 0.39%.", "The r²SCAN+U gap changes by +47 meV when squeezed and by −42 meV when stretched, so dE/d ln V is −2.23 eV and dE/dP is 23.1 meV per GPa.", "The least direct gap changes by +50 meV when squeezed and by −47 meV when stretched, so its dE/d ln V is −2.42 eV and its dE/dP is 25.0 meV per GPa.", "The integral of the spin density's size, which is 0.06 μB per atom, changes by −0.06% when squeezed and by +0.12% when stretched, so d ln m/d ln V is 0.05.", "The remaining notes are on the crystal's structure and ground state.", "The spins lie 7.3 Å or more apart and hardly couple, so they would be paramagnetic at all but the lowest temperatures.", "The ground state's band edges weren't searched for again with spin–orbit coupling, so its gap with that may be too wide."]}, "run_times": {"this_property": ["r²SCAN+U relaxation in a fixed cell, 5 runs (36 atoms, 108 k-points, spin-polarised): from 35 s to 88 s (both of those: 2 steps) on 16 vCPUs, summing to 5.1 min.", "r²SCAN+U single point with band energies, 3 runs (36 atoms, 108 k-points, bands at 10 k-points, spin-polarised): 22 to 25 s each on 16 vCPUs (AMD EPYC), summing to 71 s.", "Together these used 1.7 vCPU-hours."]}}